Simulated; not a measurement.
{"formula": "N2S3O2", "space_group": "C2/c", "property": "orbital make-up of the electronic states", "method": {"name": "r²SCAN+rVV10, with Löwdin's projections of the states", "program": "our DFT code", "known_error": "In our tests on 61 crystals, our DFT code and VASP agreed within 0.05 eV on a centre and 1 point on a share nine times in ten, but another choice of orbitals often changes a share by 10 to 60% of itself, and typically moves a centre by 0.1 eV, or by 0.3 for an early metal's d and 0.7 for a metal's p."}, "notes": ["Our DFT code projects the states on free atoms' orbitals, made orthogonal by Löwdin's method, and our own script averages over energy, so counts and shares are approximate.", "A shell's centre is the mean energy of the middle 80% of its filled states, over all its element's atoms, and its marks are the means around their 10% and 90% points. Its count includes its share of the bonds, so a formally empty shell has one too.", "What a shell has below the lowest energy that is counted, as in the 2s bands of N, O and F, is left out, so its count can be short.", "Energies are from the valence-band top, and states are counted down to −12 eV. A shell may have gaps between its marks, so its centre is a mean and needn't be a level. Weight in a distant band can pull a mark far out, and the centre too.", "The shares of the highest filled and the lowest empty state are means over any states that are degenerate with them. Those within 0.3 eV can differ, since a flatter band nearby can outweigh that state.", "The rest of the states lies in shells that aren't named, such as most elements' outer s, or in no orbital, as between the atoms."], "caution": "The crystal's structure or ground state is in some doubt; see the notes after the results.", "structure": {"cell": {"a": 16.301, "b": 4.502, "c": 6.375, "beta": 97.16}, "sites": [["N", "8f", 0.0703, 0.1387, 0.1924], ["S", "4e", 0, 0.3746, 0.25], ["S", "8f", 0.1552, 0.2304, 0.1299], ["O", "8f", 0.1721, 0.4493, 0.6215]], "relaxed_in": "r²SCAN+rVV10", "starting_structure": "a measured one from the Crystallography Open Database"}, "values": {"filled_shells": {"N 2p": {"electrons_per_atom": 3.6, "centre_eV": -4.37, "lower_mark_eV": -8.8, "upper_mark_eV": -1.8}, "S 3p": {"electrons_per_atom": 2.8, "centre_eV": -5.05, "lower_mark_eV": -8.3, "upper_mark_eV": -0.8}, "O 2p": {"electrons_per_atom": 4.7, "centre_eV": -4.08, "lower_mark_eV": -7.6, "upper_mark_eV": -1.5}}, "shares_within_0.3_eV_of_the_valence_band_top_percent": {"S 3p": 61, "O 2p": 30, "N 2p": 6, "the rest": 3}, "shares_within_0.3_eV_of_the_conduction_band_bottom_percent": {"S 3p": 49, "N 2p": 26, "O 2p": 19, "the rest": 5}, "shares_of_the_highest_filled_state_percent": {"S 3p": 61, "O 2p": 31, "N 2p": 6, "the rest": 3}, "shares_of_the_lowest_empty_state_percent": {"S 3p": 48, "N 2p": 29, "O 2p": 18, "the rest": 5}}, "ground_state": {"method": "r²SCAN+rVV10", "program": "our DFT code", "energy_above_hull_meV_per_atom": 309, "magnetic_order": "none"}, "notes_on_the_results": {"notes": ["The remaining notes are on the crystal's structure and ground state.", "Learned potentials relaxed some other structures of this formula and put them higher, and DFT didn't calculate them, so one may still be lower.", "In our tests on crystals of molecules, so narrow a gap in r²SCAN+rVV10 was typically 25 to 40% narrower than HSE06's, which may itself be too narrow."]}, "run_times": {"this_property": ["Our DFT code, r²SCAN+rVV10 single point with density of states (14 atoms, 144 k-points, 1,521-point k-mesh for the density of states): 43 s on 16 vCPUs (Intel Xeon)."]}}